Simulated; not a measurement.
{"formula": "Mg3MnO2(BO3)2", "space_group": "C2/m", "property": "band gap and magnetic moments under pressure", "method": {"name": "r²SCAN+U (U = 1.7 eV on Mn), from cells of slightly less and more volume with the shape and atoms relaxed, at 0 K", "program": "dft", "known_error": "In our tests of r²SCAN on nine mostly stiff crystals without moments, the gap's dE/d ln V was on average 1.0 eV from the measured one and its dE/dP 7 meV per GPa, though a soft crystal's error per GPa can be many times that, and those tests say nothing of a magnet's slopes."}, "notes": ["The remaining notes are on the crystal's structure and ground state.", "In our tests on oxides, the gap in r²SCAN with a U missed measured ones by 0.5 eV on average, and was about as often too wide as too narrow.", "r²SCAN+U can choose the wrong magnetic order, or give one to a crystal that really has none."], "caution": "The crystal's structure or ground state is in some doubt; see the notes after the results.", "structure": {"cell": {"a": 16.804, "b": 3.001, "c": 5.189, "beta": 90.85}, "sites": [["Mg", "2a", 0, 0, 0], ["Mg", "4i", 0.1839, 0, 0.3351], ["Mn", "2d", 0, 0.5, 0.5], ["B", "4i", 0.352, 0, 0.1626], ["O", "4i", 0.0567, 0, 0.3537], ["O", "4i", 0.3088, 0, 0.3815], ["O", "4i", 0.3244, 0, 0.92], ["O", "4i", 0.4376, 0, 0.1851]], "relaxed_in": "r²SCAN+U (U = 1.7 eV on Mn)", "starting_structure": "a guess, made by putting other elements into another crystal's structure, and relaxing or resizing it with learned potentials"}, "values": {"gap_slope_with_pressure_meV_per_GPa": 24.2, "gap_slope_with_log_volume_eV": -3.73, "least_direct_gap_slope_with_log_volume_eV": -2.86, "log_moment_slope_with_log_volume": 0.66, "hydrostatic_bulk_modulus_GPa": 154}, "ground_state": {"method": "r²SCAN+U", "program": "dft", "energy_above_hull_meV_per_atom": 0, "band_gap_eV": 1.75, "magnetic_order": "ferromagnetic", "kind_of_order_is_decided_in_this_method": false}, "notes_on_the_results": {"notes": ["With 2% less and more volume (steps of 0.02 in ln V), and the shape and atoms relaxed, in the same magnetic order, the pressure changes by +3.22 and −2.94 GPa, which is a bulk modulus of 154 GPa. Each 1% of volume changes a by 0.37%, b by 0.42% and c by 0.21%, and the angles too.", "The r²SCAN+U gap changes by +75 meV when squeezed and by −74 meV when stretched, so dE/d ln V is −3.73 eV and dE/dP is 24.2 meV per GPa.", "The least direct gap changes by +57 meV when squeezed and by −57 meV when stretched, so its dE/d ln V is −2.86 eV and its dE/dP is 18.6 meV per GPa.", "The integral of the spin density's size, which is 0.26 μB per atom, changes by −1.28% when squeezed and by +1.37% when stretched, so d ln m/d ln V is 0.66. The net moment doesn't change.", "The remaining notes are on the crystal's structure and ground state.", "The magnetic order is undecided, since the lowest states are too close to rank with confidence.", "The gap depends on the order: in r²SCAN+U and on the same k-points, another state, with opposed spins and no net moment, has a gap that is 0.05 eV wider."]}, "run_times": {"this_property": ["r²SCAN+U relaxation in a fixed cell, 7 runs (14 atoms, 336 k-points, spin-polarised): from 16 s (2 steps) to 37 s (5 steps) on 16 vCPUs (AMD EPYC), summing to 3.2 min.", "r²SCAN+U single point with band energies, 3 runs (14 atoms, 336 k-points, bands at 65 k-points, spin-polarised): 13 to 17 s each on 16 vCPUs (AMD EPYC), summing to 44 s.", "Together these used 64 vCPU-minutes."]}}